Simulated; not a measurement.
{"material": "HfO2 with Sc on 6.25% of the cation sites and compensating vacancies on 1.56% of the O sites, as a (001) film at +3% biaxial strain", "wanted": "its permittivity, stiffness and piezoelectric constants", "series": ["Fluorite oxides with 2 Sc on cation sites and 1 anion vacancy, in a cell of 32 formula units, as a (001) film at +3% strain: the host changes", "HfO2 with 2 X on cation sites and 1 anion vacancy, in a cell of 32 formula units, as a (001) film at +3% strain: the element X changes", "HfO2 with 2 Sc on cation sites and 1 anion vacancy, in a cell of 32 formula units, as a (001) film: the strain changes"], "method": "Plane-wave PAW DFT in our DFT code, at 0 K, in a neutral periodic cell of 32 formula units, Hf30Sc2O63, with a smooth cutoff centred at 570 eV (510 in HSE06). Structures were searched with the learned potential PET-MAD, and relaxed on the forces of r²SCAN+rVV10. The cations are in one fixed quasi-random arrangement. Vacancies and guest anions are on the lowest sites that a search of each stress-free phase found. The search for the tetragonal phase leans against forms in which Hf and Zr lose their eighth bond, so such a form can lie lower. The film is a bulk cell with no surfaces, whose plane is held at this strain from the same composition's stress-free polar phase (positive is tensile). It can stretch and shear out of that plane. The other phases are clamped to that plane, each in the lowest of the orientations that fit it best. One that wasn't found may last in an orientation that fits less well. Values in r²SCAN, PBEsol and LDA are each relaxed again in that functional, on its own lattice. Gaps are between the last filled and the first empty level on four k-points that include Γ, after a search for lower electronic states, and HSE06's are on the r²SCAN+rVV10 structures. Optical permittivities and Born charges are by perturbation theory, on k-points that our DFT code refines. The ions' harmonic response, the stiffness and the Berry phases are by finite differences on the k-point (¼, ¼, ¼).", "definitions": "Permittivities are relative and at fixed strain, stiffnesses are at fixed field, and piezoelectric constants are the proper ones. All are those of one domain, with no part from moving walls, hopping defects or a change of phase. Axes 1, 2 and 3 are x, y and z, which lie along or near each cell's a, b and c. In the polar phase a is the long axis, and c points along the polarisation as counted from the fluorite structure. The tetragonal phase has a cell like the fluorite's, and its fourfold axis is that of its largest shift, which is usually a. d33f is along the normal of the film, with the plane across it clamped. A mean is a third of the trace. Stiffnesses are the slopes of the stress in the strained state, and C13 is that of σ3. The effective polar frequency is that at which one vibration with all the Born charges' strength would give the ions' part of the permittivity. The shifts are means along axis 3, for a field or a strain along it, and linearity is tested only there. Coordinations are Hoppe's effective ones.", "known_errors": ["Mean errors of r²SCAN+rVV10 against measurements at room temperature, with marks that were set beforehand: monoclinic and polar fluorites' static permittivity, 17% on 4 values (mark 25%); bulk yttria-stabilised zirconia's static permittivity, 21% on 4 values (mark 20%) and 44% on 1 change with doping, which misses; doped tetragonal and cubic films' static permittivity, 41% on 6 values (mark 25%), which misses; yttria-stabilised zirconia's optical permittivity, 9% on 1 value (mark 10%).", "For HfO2 and its alloys alone, the sizes were off by these amounts: static permittivity −31 to +145% (8 values).", "For ZrO2 and its alloys alone, the sizes were off by these amounts: static permittivity −11 to +27% (6 values); optical permittivity +9% (1 value).", "Laboratories differ by up to about half on these permittivities. Stiffnesses, piezoelectric constants, strained films and uncompensated vacancies weren't checked against measurements.", "Against denser k-meshes, in one or two doped cells, the semilocal permittivities, stiffnesses and e33 moved by 0.2% at most, and the shears' e by under 2%, but the one k-point splits tetragonal HfO2's two equal principal values by up to 6%.", "In 16 polar cells VASP, along our DFT code's patterns of shifts, differed on average by 2.9% in the ions' part of ε33, 3.7% in e33 and 0.6% in C33.", "In 3 doped hafnias, the standard deviation between two or three quasi-random arrangements was 0 to 2% in the monoclinic phase's mean static permittivity, 1 to 5% in the polar one's, 18 to 39% in the tetragonal one's and 7 to 43% in e33.", "In 5 doped zirconias, the standard deviation between two or three quasi-random arrangements was 0 to 1% in the monoclinic phase's mean static permittivity, 1 to 10% in the polar one's, 2 to 7% in the tetragonal one's and 3 to 32% in e33."], "doubts": ["Some of these results are doubtful; see the notes after them."], "phases": {"polar orthorhombic (Pca2₁)": {"mean_static_permittivity": {"r²SCAN+rVV10": 24.7, "r²SCAN": 26.4, "PBEsol": 26.5, "LDA": 24.4}, "static_permittivity_normal_to_the_film": {"r²SCAN+rVV10": 25.2, "r²SCAN": 27.7, "PBEsol": 26.6, "LDA": 24.1}, "static_permittivity_11_22_33": {"r²SCAN+rVV10": [20.3, 28.6, 25.2], "r²SCAN": [20.4, 31.0, 27.7], "PBEsol": [21.8, 31.1, 26.6], "LDA": [21.0, 28.0, 24.1]}, "mean_optical_permittivity": {"r²SCAN+rVV10": 4.67, "r²SCAN": 4.63, "PBEsol": 5.07, "LDA": 5.11}, "e33_C_per_m2": {"r²SCAN+rVV10": -2.34, "r²SCAN": -2.71, "PBEsol": -2.33, "LDA": -2.21}, "e31_C_per_m2": {"r²SCAN+rVV10": -3.83, "r²SCAN": -5.08, "PBEsol": -3.85, "LDA": -2.87}, "e32_C_per_m2": {"r²SCAN+rVV10": -2.07, "r²SCAN": -2.51, "PBEsol": -2.1, "LDA": -1.78}, "e15_C_per_m2": {"r²SCAN+rVV10": -0.76, "r²SCAN": -0.94, "PBEsol": -0.78, "LDA": -0.59}, "e24_C_per_m2": {"r²SCAN+rVV10": 0.25, "r²SCAN": 0.09, "PBEsol": 0.27, "LDA": 0.4}, "d33f_pm_per_V": {"r²SCAN+rVV10": -6.84, "r²SCAN": -8.3, "PBEsol": -7.14, "LDA": -6.44}, "C11_C22_C33_GPa": {"r²SCAN+rVV10": [161, 348, 343], "r²SCAN": [55, 329, 328], "PBEsol": [154, 330, 327], "LDA": [247, 359, 344]}, "C23_C13_C12_GPa": {"r²SCAN+rVV10": [97, 41, 29], "r²SCAN": [83, -2, -13], "PBEsol": [94, 42, 28], "LDA": [107, 75, 67]}, "C44_C55_C66_GPa": {"r²SCAN+rVV10": [82, 54, 92], "r²SCAN": [78, 32, 81], "PBEsol": [76, 48, 85], "LDA": [83, 68, 101]}, "gap_eV": {"r²SCAN+rVV10": 3.93, "r²SCAN": 4.07, "PBEsol": 3.58, "LDA": 3.48, "HSE06": 5.1}, "lattice_constants_A": {"r²SCAN+rVV10": [5.381, 5.169, 4.975], "r²SCAN": [5.397, 5.181, 4.998], "PBEsol": [5.378, 5.168, 4.971], "LDA": [5.329, 5.126, 4.917]}, "what_explains_them_in_r²SCAN+rVV10": {"angles_deg": [89.9, 89.9, 90.0], "volume_per_cation_site_A3": 34.6, "density_g_per_cm3": 9.679, "by_element": {"Sc": {"coordination": 5.8, "bond_A": 2.145, "bader_charge_e": 2.12, "mean_born_charge_e": 3.89, "shift_against_O_pm_per_MV_per_cm": 1.15, "shift_against_O_pm_per_percent_of_strain": -2.28}, "Hf": {"coordination": 6.4, "bond_A": 2.141, "bader_charge_e": 2.73, "mean_born_charge_e": 5.17, "shift_against_O_pm_per_MV_per_cm": 0.88, "shift_against_O_pm_per_percent_of_strain": -1.5}, "O": {"coordination": 3.3, "bond_A": 2.142, "bader_charge_e": -1.37, "mean_born_charge_e": -2.58}}, "mean_stress_in_the_plane_GPa": 11.7, "anions'_mean_polar_shift_A": 0.236, "vacancies'_and_guest_anions'_sites": [{"what": "anion vacancy", "bonded_sites": ["Hf", "Hf", "Sc"], "nearest_dopant_A": 2.1}], "effective_polar_frequency_per_cm": 273, "ions'_part_of_the_permittivity_33": {"linear": 20.6, "between fields of ±1 MV/cm": 20.7}, "with_the_ions_clamped": {"e33_C_per_m2": 0.51, "C33_GPa": 417}, "ions'_part_of_e33_C_per_m2": {"linear": -2.86, "between strains of ±0.5%": -2.86}}}, "tetragonal (P4₂/nmc)": {"not_found": "It relaxed to a structure nearer to the polar phase. It ended 0.35 Å rms from the pure polar phase, with 7 atoms over 0.7 Å from its sites, and 49% of the way to the tetragonal phase."}, "monoclinic (P2₁/c)": {"orientation": "It has its long axis (when stress-free) in the film's plane and its twofold axis in the film's plane.", "mean_static_permittivity": {"r²SCAN+rVV10": 17.5, "r²SCAN": 18.0, "PBEsol": 18.5, "LDA": 17.6}, "static_permittivity_normal_to_the_film": {"r²SCAN+rVV10": 19.1, "r²SCAN": 19.5, "PBEsol": 20.2, "LDA": 19.4}, "static_permittivity's_principal_values": {"r²SCAN+rVV10": [15.1, 18.3, 19.2], "r²SCAN": [15.6, 18.8, 19.6], "PBEsol": [16.0, 19.2, 20.3], "LDA": [15.1, 18.2, 19.4]}, "mean_optical_permittivity": {"r²SCAN+rVV10": 4.52, "r²SCAN": 4.5, "PBEsol": 4.9, "LDA": 4.92}, "gap_eV": {"r²SCAN+rVV10": 4.05, "r²SCAN": 4.15, "PBEsol": 3.68, "LDA": 3.6, "HSE06": 5.23}, "lattice_constants_A": {"r²SCAN+rVV10": [5.381, 5.169, 5.078], "r²SCAN": [5.397, 5.181, 5.092], "PBEsol": [5.378, 5.168, 5.078], "LDA": [5.329, 5.126, 5.033]}, "what_explains_them_in_r²SCAN+rVV10": {"angles_deg": [90.2, 99.6, 90.0], "volume_per_cation_site_A3": 34.81, "density_g_per_cm3": 9.619, "by_element": {"Sc": {"coordination": 6.0, "bond_A": 2.13, "bader_charge_e": 2.11, "mean_born_charge_e": 3.86, "shift_against_O_pm_per_MV_per_cm": 0.55}, "Hf": {"coordination": 6.6, "bond_A": 2.128, "bader_charge_e": 2.72, "mean_born_charge_e": 5.1, "shift_against_O_pm_per_MV_per_cm": 0.57}, "O": {"coordination": 3.4, "bond_A": 2.13, "bader_charge_e": -1.36, "mean_born_charge_e": -2.55}}, "mean_stress_in_the_plane_GPa": 4.1, "vacancies'_and_guest_anions'_sites": [{"what": "anion vacancy", "bonded_sites": ["Hf", "Hf", "Sc"], "nearest_dopant_A": 2.1}], "effective_polar_frequency_per_cm": 337, "ions'_part_of_the_permittivity_33": {"linear": 14.5, "between fields of ±1 MV/cm": 14.5}}}}, "changes": {"from": "HfO2 with Sc on 6.25% of the cation sites and compensating vacancies on 1.56% of the O sites, as a (001) film at 0% biaxial strain", "the polar phase's static permittivity normal to the film": {"r²SCAN+rVV10": 3.5, "r²SCAN": 5.4, "PBEsol": 3.9, "LDA": 2.7, "methods_agree_on_the_sign": "yes"}, "the polar phase's e33, in C/m²": {"r²SCAN+rVV10": -1.09, "r²SCAN": -1.58, "PBEsol": -1.13, "LDA": -0.88, "methods_agree_on_the_sign": "yes"}, "the polar phase's d33 with its plane clamped, in pm/V": {"r²SCAN+rVV10": -3.76, "r²SCAN": -5.5, "PBEsol": -4.05, "LDA": -3.14, "methods_agree_on_the_sign": "yes"}}, "r²SCAN+rVV10_structure_of_the_polar_phase": {"cell_A": [[10.762, 0.0, 0.0], [0.0, 10.339, 0.0], [0.024, 0.025, 9.95]], "fractional_positions": {"Sc": "0.9843 0.9972 0.9965; 0.7798 0.4701 0.7369", "Hf": "0.9847 0.9916 0.5020; 0.0138 0.7553 0.7535; 0.0170 0.7578 0.2485; 0.9820 0.4934 0.9969; 0.9834 0.4953 0.4967; 0.0174 0.2546 0.7528; 0.0163 0.2570 0.2465; 0.7694 0.9919 0.7483; 0.7702 0.9983 0.2531; 0.7419 0.7700 0.0211; 0.7341 0.7565 0.5022; 0.7646 0.4938 0.2498; 0.7352 0.2564 0.0001; 0.7339 0.2552 0.4975; 0.4846 0.9931 0.9979; 0.4820 0.9969 0.4975; 0.4977 0.7648 0.7432; 0.5136 0.7571 0.2512; 0.4872 0.4924 0.0027; 0.4871 0.4918 0.5040; 0.5178 0.2572 0.7513; 0.5152 0.2576 0.2497; 0.2597 0.9945 0.7502; 0.2650 0.9920 0.2474; 0.2325 0.7559 0.9995; 0.2310 0.7563 0.4996; 0.2666 0.4898 0.7511; 0.2664 0.4924 0.2512; 0.2334 0.2576 0.0027; 0.2320 0.2562 0.4986", "O": "0.8522 0.8515 0.8750; 0.8896 0.8576 0.6274; 0.8591 0.8614 0.3790; 0.8866 0.8584 0.1295; 0.9219 0.5935 0.8248; 0.8200 0.5925 0.5707; 0.9318 0.5936 0.3208; 0.8158 0.5945 0.0716; 0.8680 0.3470 0.8752; 0.8939 0.3549 0.6222; 0.8570 0.3612 0.3749; 0.8900 0.3638 0.1260; 0.9322 0.0881 0.8159; 0.8158 0.0896 0.5710; 0.9327 0.0953 0.3262; 0.8183 0.0965 0.0779; 0.6065 0.8583 0.8836; 0.6363 0.8884 0.6326; 0.6055 0.8858 0.3819; 0.6397 0.8980 0.1327; 0.5754 0.6508 0.5913; 0.6816 0.6580 0.3258; 0.5751 0.6551 0.0749; 0.6129 0.3903 0.8771; 0.6410 0.3821 0.6252; 0.6087 0.3909 0.3762; 0.6404 0.3884 0.1275; 0.6795 0.1490 0.8277; 0.5670 0.1554 0.5734; 0.6793 0.1567 0.3240; 0.5659 0.1574 0.0726; 0.3549 0.8603 0.8726; 0.3832 0.8627 0.6211; 0.3567 0.8589 0.3731; 0.3935 0.8596 0.1230; 0.4409 0.5958 0.8285; 0.3229 0.5982 0.5798; 0.4329 0.5947 0.3292; 0.3211 0.5942 0.0767; 0.3625 0.3596 0.8780; 0.3928 0.3616 0.6289; 0.3597 0.3610 0.3791; 0.3899 0.3598 0.1284; 0.4340 0.0878 0.8198; 0.3159 0.0942 0.5732; 0.4313 0.0933 0.3226; 0.3198 0.0911 0.0707; 0.1085 0.8865 0.8771; 0.1373 0.8900 0.6264; 0.1080 0.8895 0.3771; 0.1446 0.8833 0.1301; 0.1811 0.6529 0.8242; 0.0685 0.6558 0.5752; 0.1803 0.6540 0.3261; 0.0671 0.6555 0.0725; 0.1126 0.3918 0.8770; 0.1432 0.3898 0.6272; 0.1083 0.3882 0.3764; 0.1417 0.3918 0.1277; 0.1828 0.1584 0.8247; 0.0684 0.1554 0.5742; 0.1825 0.1565 0.3218; 0.0703 0.1600 0.0729"}}, "notes_on_the_results": {"doubts": ["The polar phase's softest strain has a modulus of 48 GPa in r²SCAN+rVV10, 27 GPa in r²SCAN, 43 GPa in PBEsol and 62 GPa in LDA, so the constants d that involve it are uncertain."]}, "run_times": ["one phase's search with PET-MAD, and its r²SCAN+rVV10 relaxations in our DFT code, 3 runs (95 atoms): 795 to 1,087 s each on 4 vCPUs (AMD EPYC).", "one phase's search with PET-MAD, and its r²SCAN+rVV10 relaxations in our DFT code, 3 runs (95 atoms): 920 to 1,996 s each on 8 vCPUs (AMD EPYC).", "one phase's r²SCAN+rVV10 relaxations in our DFT code as a clamped film, with starts and steps from PET-MAD, 3 runs (95 atoms): 234 to 419 s each on 8 vCPUs (AMD EPYC 9755).", "r²SCAN+rVV10 relaxations and responses to fields and strains, for 2 phases, in our DFT code (95 atoms): 13,746 s on 8 vCPUs (Intel Xeon).", "the phases relaxed again in r²SCAN, in our DFT code, with steps from PET-MAD (95 atoms): 142 s on 8 vCPUs (AMD EPYC).", "r²SCAN relaxations and responses to fields and strains, for 2 phases, in our DFT code (95 atoms): 2,047 s on 16 vCPUs (AMD EPYC).", "the phases relaxed again in PBEsol, in our DFT code, with steps from PET-MAD (95 atoms): 120 s on 8 vCPUs (AMD EPYC).", "PBEsol relaxations and responses to fields and strains, for 2 phases, in our DFT code (95 atoms): 2,529 s on 8 vCPUs (AMD EPYC).", "the phases relaxed again in LDA, in our DFT code, with steps from PET-MAD (95 atoms): 588 s on 8 vCPUs (Intel Xeon).", "LDA relaxations and responses to fields and strains, for 2 phases, in our DFT code (95 atoms): 963 s on 16 vCPUs (AMD EPYC).", "HSE06 single points in our DFT code, with a search for lower electronic states (95 atoms): 933 s on 16 vCPUs (Intel Xeon)."]}